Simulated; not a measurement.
{"formula": "C8H24F6N2Tc", "space_group": "R-3", "property": "electric field gradients and quadrupole couplings", "method": {"name": "r²SCAN+rVV10", "program": "dft", "known_error": "In our tests on 74 crystals, none a known magnet or with a U, 83 quadrupole couplings lay typically 10% from the measured ones, but small ones can be far off, and in four salts with nearly degenerate d orbitals Fe's Mössbauer splittings were mostly 1.6 to 3 times too large."}, "notes": ["The gradients are for atoms at rest. Vzz is the tensor's principal value of largest size. A coupling is the size of eQVzz/h, for the isotope's tabulated quadrupole moment Q (Stone, IAEA, INDC(NDS)-0833, 2021). A site's number counts its element's sites in the structure's order.", "The gradients are those of the magnetic state, whose order, uneven filling of the orbitals or slight distortion can give a site a gradient or an asymmetry that the structure's symmetry forbids. Where it makes a site's atoms differ, the largest is given. An NQR line leaves out the hyperfine field of that order, which would split it.", "Our tests had no ²H, and no ¹⁴N in a molecule. Where water or a CH₃, NH₃ or NH₄ group turns, a measured coupling is an average, and can be far smaller.", "The remaining notes are on the crystal's structure and ground state.", "Without a U, the gap in r²SCAN+rVV10 of a compound with moments on an open d shell can be several times too narrow.", "r²SCAN+rVV10 can choose the wrong magnetic order, or give one to a crystal that really has none."], "caution": "The crystal's structure or ground state is in some doubt; see the notes after the results.", "values": {"sites": {"N": {"Vzz_1e21_V_per_m2": -0.043, "asymmetry": 0.0, "Vzz_axis": "along c (towards a neighbouring C)", "isotope": "14N", "quadrupole_coupling_size_MHz": 0.021, "highest_NQR_line_MHz": 0.016}, "H1": {"Vzz_1e21_V_per_m2": 2.66, "asymmetry": 0.08, "isotope": "2H", "quadrupole_coupling_size_MHz": 0.184, "highest_NQR_line_MHz": 0.142}, "H2": {"Vzz_1e21_V_per_m2": 2.64, "asymmetry": 0.09, "isotope": "2H", "quadrupole_coupling_size_MHz": 0.182, "highest_NQR_line_MHz": 0.141}, "H3": {"Vzz_1e21_V_per_m2": 2.65, "asymmetry": 0.08, "isotope": "2H", "quadrupole_coupling_size_MHz": 0.183, "highest_NQR_line_MHz": 0.141}, "H4": {"Vzz_1e21_V_per_m2": 2.6, "asymmetry": 0.09, "isotope": "2H", "quadrupole_coupling_size_MHz": 0.18, "highest_NQR_line_MHz": 0.139}, "Tc": {"Vzz_1e21_V_per_m2": -0.107, "asymmetry": 0.0, "isotope": "99Tc", "quadrupole_coupling_size_MHz": 0.335, "highest_NQR_line_MHz": 0.056}, "C1": {"Vzz_1e21_V_per_m2": 4.23, "asymmetry": 0.0}, "C2": {"Vzz_1e21_V_per_m2": 4.22, "asymmetry": 0.02}, "F": {"Vzz_1e21_V_per_m2": 10.1, "asymmetry": 0.01}}}, "structure": {"cell": {"a": 7.745, "c": 20.148}, "sites": [["N", "6c", 0, 0, 0.244], ["H", "18f", 0.0553, 0.2949, 0.7618], ["H", "18f", 0.0491, 0.8978, 0.6649], ["H", "18f", 0.026, 0.4643, 0.9047], ["H", "18f", 0.0531, 0.8535, 0.1653], ["Tc", "3a", 0, 0, 0], ["C", "6c", 0, 0, 0.3182], ["C", "18f", 0.0541, 0.8512, 0.2193], ["F", "18f", 0.0575, 0.8301, 0.0557]], "relaxed_in": "r²SCAN+rVV10", "starting_structure": "a measured one from the Crystallography Open Database"}, "ground_state": {"method": "r²SCAN+rVV10", "program": "dft", "energy_above_hull_meV_per_atom": 89, "magnetic_order": "ferromagnetic", "kind_of_order_is_decided_in_this_method": false}, "notes_on_the_results": {"notes": ["By Löwdin's projections, N's p orbital along the axis of Vzz holds 1.22 electrons, and the two across it 1.22 each on average. These counts move charge from anions to cations, so they compare only between sites with like neighbours, and to about 0.03 electron. In our tests an imbalance of under 0.2 electron followed the gradient poorly.", "The remaining notes are on the crystal's structure and ground state.", "Its volume ends 6% smaller than in the measured structure from which it began. The calculation leaves out thermal and zero-point expansion.", "The magnetic order is undecided, since the lowest states are too close to rank with confidence. The spins lie 7.7 Å or more apart and hardly couple, so they would be paramagnetic at all but the lowest temperatures."]}, "run_times": {"this_property": ["r²SCAN+rVV10 single point with electric field gradients (41 atoms, 128 k-points, spin-polarised): 26 s on 16 vCPUs (AMD EPYC).", "r²SCAN+rVV10 single point (41 atoms, 128 k-points, spin-polarised): 30 s on 16 vCPUs (AMD EPYC).", "Together these used 15 vCPU-minutes."]}}